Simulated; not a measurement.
{"formula": "Sb2S3", "space_group": "C2/m", "property": "surface energy and band edges", "of": {"face": "(1 0 0)", "termination": "S, with Sb at 1.09 Å and 2 S at 3.11 Å beneath it as cut"}, "method": {"name": "r²SCAN+rVV10 on a slab, with HSE06 for the band edges that are marked so", "program": "dft", "known_error": "In our tests on ten faces, ionisation energies were on average 0.4 eV off in HSE06 and 0.8 in r²SCAN, and up to 1.1 and 1.7 too low (MgO), and seven faces' affinities 0.3 and 0.4 eV off on average, and up to 0.9 and 1.2; the surface energy is untested."}, "notes": ["Layers, chains or molecules can stay where the learned potential left them, with forces under the limit, so the outer atoms' moves are unsure.", "The cut isn't flat, but goes round some atoms.", "The cut breaks no bond between nearest neighbours.", "The slab is bare and stoichiometric. A learned potential (PET-OMat) chose its cut and starting positions, from which r²SCAN+rVV10 relaxed it, with its middle held. A reconstruction may have been missed.", "The values leave out spin–orbit coupling.", "The remaining notes are on the crystal's structure and ground state.", "The gap in r²SCAN+rVV10 is typically 20 to 30% too narrow, by our tests."], "caution": "The crystal's structure or ground state is in some doubt; see the notes after the results.", "structure": {"cell": {"a": 14.374, "b": 3.793, "c": 9.482, "beta": 97.82}, "sites": [["Sb", "4i", 0.0068, 0, 0.2928], ["Sb", "4i", 0.2461, 0, 0.6832], ["S", "4i", 0.1509, 0, 0.1715], ["S", "4i", 0.3533, 0, 0.5034], ["S", "4i", 0.4301, 0, 0.1468]], "relaxed_in": "r²SCAN+rVV10", "starting_structure": "a guess, made by putting other elements into another crystal's structure, and relaxing or resizing it with learned potentials", "slab": {"atoms": 40, "thickness_A": 28.5, "surface_cell": {"a": 3.79, "b": 9.48, "gamma": 90.0}}}, "values": {"surface_energy_J_per_m2": 0.25, "ionisation_energy_eV": 5.66, "electron_affinity_eV": 4.31, "ionisation_energy_hse06_eV": 5.9, "electron_affinity_hse06_eV": 4.14, "gap_at_face_eV": 1.35, "tensile_surface_stress_averaged_over_directions_N_per_m": 0.3, "outer_atoms_move_out_from_slab_middle_A": {"S": -0.23}}, "ground_state": {"method": "r²SCAN+rVV10", "program": "dft", "energy_above_hull_meV_per_atom": 41, "magnetic_order": "none"}, "notes_on_the_results": {"notes": ["The remaining notes are on the crystal's structure and ground state.", "Started from a learned potential's guess instead, DFT relaxes the crystal into another form, with space group C2/m and 24.91 Å³ per atom, which is 13 meV per atom lower.", "The crystal lies 41 meV per atom above another structure of this formula, one from the Materials Project in space group Pnma."]}, "run_times": {"this_property": ["The learned potential PET-OMat, first guess at the structure, which DFT may not use (10 atoms): 10 s on 4 vCPUs (AMD EPYC).", "The learned potential PET-OMat, screening and relaxations of candidate slabs, 3 runs (at most 128 atoms): from 45 s (1 face) to 3.7 min (16 faces) on 16 vCPUs (Intel Xeon), summing to 5.4 min.", "r²SCAN+rVV10 relaxation in a fixed cell, 6 runs (cell with vacuum): from 16 s (30 atoms, 15 k-points, 2 steps) to 43 s (30 atoms, 10 k-points, 12 steps) on 16 vCPUs (AMD EPYC), summing to 2.9 min.", "r²SCAN+rVV10 single point, 5 runs: from 11 s (10 atoms, 48 k-points) to 19 s (20 atoms, 18 k-points, cell with vacuum) on 4 vCPUs (AMD EPYC), summing to 71 s.", "r²SCAN+rVV10 single point, 7 runs (cell with vacuum): from 10 s (30 atoms, 18 k-points) to 17 s (40 atoms, 18 k-points) on 16 vCPUs (AMD EPYC), summing to 99 s.", "r²SCAN+rVV10 single point with band energies, 3 runs (cell with vacuum): from 36 s (30 atoms, 18 k-points, bands at 32 k-points) to 39 s (40 atoms, 12 k-points, bands at 26 k-points) on 16 vCPUs (AMD EPYC), summing to 1.9 min.", "r²SCAN+rVV10 single point with band energies, 2 runs (10 atoms, bands at 1 k-point): 11 s (36 k-points) and 13 s (60 k-points) on 4 vCPUs (AMD EPYC).", "HSE06 single point with band energies (10 atoms, 60 k-points, bands at 6 k-points): 26 s on 16 vCPUs (AMD EPYC).", "HSE06 single point, 3 runs (8 k-points, cell with vacuum): from 3.4 min (20 atoms) to 25 min (30 atoms) on 16 vCPUs (AMD EPYC), summing to 44 min.", "Together these used 15 vCPU-hours.", "These runs were for 3 cuts of its faces together."]}}